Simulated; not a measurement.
{"formula": "CoSb3", "space_group": "Im-3", "property": "spin–orbit splittings at the band edges", "method": {"name": "r²SCAN with spin–orbit coupling", "program": "dft", "known_error": "In our tests on 11 semiconductors with no atom heavier than tellurium, r²SCAN's split-off energies were typically 5% under the measured ones (in Carrier and Wei, arXiv:cond-mat/0403409), while its gaps are usually too narrow, and its spin splittings have had only one test against measurement (Sakano et al., arXiv:1205.3005)."}, "notes": ["The bands, and so the gap, were made self-consistent with spin–orbit coupling, with no atom moved.", "The crystal has an inversion, which with time reversal keeps every level twofold, so no band's spins are split."], "caution": "The crystal's structure or ground state is in some doubt; see the notes after the results.", "values": {"r²SCAN_gap_without_the_coupling_eV": 0.43, "r²SCAN_gap_with_the_coupling_eV": 0.4, "valence_top_at": "Γ", "conduction_bottom_at": "Γ", "valence_spin_splitting_meV": 0, "valence_spin_splitting_coefficient_α_eV_Å": 0, "conduction_spin_splitting_meV": 0, "conduction_spin_splitting_coefficient_α_eV_Å": 0}, "measured": ["Measured: band gap 0.03 eV (skutterudite, ultraviolet photoemission spectroscopy).", "Measured: band gap 0.2 eV (skutterudite, approximate value)."], "structure": {"cell": {"a": 9.056}, "sites": [["Co", "8c", 0.25, 0.25, 0.25], ["Sb", "24g", 0, 0.1586, 0.334]], "relaxed_in": "r²SCAN", "starting_structure": "a measured one from the Crystallography Open Database"}, "ground_state": {"method": "r²SCAN", "program": "dft", "energy_above_hull_meV_per_atom": 0, "magnetic_order": "none"}, "notes_on_the_results": {"notes": ["Without the coupling, the conduction edge at Γ is a threefold level. With it, the second pair of levels there lies under 1 meV higher than the first, and the third 23 meV higher. The closest fit to one threefold level has a split-off energy of 23 meV, with the reverse of the coupling's sign in p orbitals. That doesn't count as a value, since without the coupling another level lies 443 meV higher, and the coupling here may be strong enough to mingle the two.", "Without the coupling, the valence edge isn't a threefold level that lies clear of the other bands, so it gets no split-off energy.", "The remaining notes are on the crystal's structure and ground state.", "In r²SCAN, a gap as narrow as this crystal's is often half the real one, or less."]}, "run_times": {"this_property": ["r²SCAN+SOC single point with band energies (16 atoms, 4×4×4 k-mesh, with a search for the band edges over many further k-points): 21 s on 16 vCPUs (AMD EPYC)."]}}